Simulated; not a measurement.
{"formula": "LuAsO4", "space_group": "I4_1/amd", "property": "lattice thermal conductivity", "of": {"temperature_K": 300}, "method": {"name": "the phonons' Boltzmann equation with three-phonon, four-phonon and isotope scattering, and wave-like tunnelling between branches, on forces from r²SCAN", "program": "The DFT code, phono3py 4.13 and FourPhonon 1.3, with our own scripts for the force constants", "known_error": "In our test of r²SCAN near 300 K on 44 crystals that are bonded in three dimensions, it lay typically 13% above single crystals' measured values and 50% above polycrystals', and one in ten was off by a factor of 2."}, "notes": ["The conductivity is a mean over directions, for the perfect lattice as it is at 0 K, whether or not that survives to this temperature.", "The force constants were fitted to the forces in 76 randomly displaced supercells, with Born charges found by perturbation theory with r²SCAN.", "The strongest bonds set the cubic forces' share, which says little of a loosely held atom.", "The carriers' medians are weighted by the heat that each mode carries, and that of the free path needn't be the product of the other two. These medians follow whichever modes still carry the heat, so more scattering can raise them.", "Branches are counted from the lowest at each wavevector.", "The phonons' mesh has 686 wavevectors, and a listed mode's share of the heat is that of all its equivalent wavevectors together. The modes nearest Γ also stand for the longer waves that the mesh misses, so their shares, and those of the lowest frequencies, depend on the mesh.", "Tunnelling between branches is in the conductivity, and is left out of the shares of the heat and of the medians.", "The crystal is taken as perfectly ordered, and any mixing of its elements on one kind of site, as in a solid solution, would usually lower the conductivity, and greatly if their masses differ widely.", "Wavevectors q are in the reciprocal axes of the conventional cell.", "The remaining notes are on the crystal's structure and ground state.", "The gap in r²SCAN is typically 20 to 30% too narrow, by our tests."], "structure": {"origin_choice": 2, "cell": {"a": 6.958, "c": 6.234}, "sites": [["Lu", "4a", 0, 0.75, 0.125], ["As", "4b", 0, 0.25, 0.375], ["O", "16h", 0, 0.067, 0.1976]], "relaxed_in": "r²SCAN", "starting_structure": "a measured one from the Crystallography Open Database"}, "values": {"conductivity_W_per_m_K": 11, "conductivity_by_axis_W_per_m_K": {"a": 9.7, "b": 9.7, "c": 12}, "isotopically_pure_conductivity_W_per_m_K": 11, "conductivity_in_100_nm_grains_W_per_m_K": 6.4, "conductivity_by_axis_within_one_100_nm_grain_W_per_m_K": {"a": 6.0, "b": 6.0, "c": 7.3}, "frequency_below_which_heat_is_carried_in_100_nm_grains_cm-1": {"50%": 80, "90%": 227}, "percent_of_heat_by_the_lowest_three_branches_in_100_nm_grains": 69, "lattice_thermal_diffusivity_mm2_per_s": 4.4, "isochoric_heat_capacity_MJ_per_m3_K": 2.42, "heat_carriers": {"median_free_path_nm": 51, "median_speed_km_per_s": 3.1, "median_lifetime_ps": 16, "percent_of_heat_capacity_that_carries_half_the_heat": 1.2}, "frequency_below_which_heat_is_carried_cm-1": {"50%": 65, "90%": 156}, "percent_of_heat_by_frequency_cm-1": {"0 to 50": 34, "50 to 100": 44, "100 to 150": 11, "150 to 200": 5, "200 to 250": 1, "250 to 300": 1, "over 300": 4}, "percent_of_heat_by_branch": {"1": 36, "2": 24, "3": 20, "4": 1, "5": 3, "6": 3, "7 to 36": 13}, "modes_that_carry_the_most_heat": [{"branch": 3, "at": "q = (1/7, 0, 1/7)", "equivalent_wavevectors": 8, "frequency_cm-1": 65, "speed_km_per_s": 6.2, "lifetime_ps": 24, "percent_of_heat": 4.6}, {"branch": 1, "at": "q = (1/7, 0, 0)", "equivalent_wavevectors": 4, "frequency_cm-1": 13, "speed_km_per_s": 1.9, "lifetime_ps": 420, "percent_of_heat": 3.9}, {"branch": 2, "at": "q = (1/7, 0, 0)", "equivalent_wavevectors": 4, "frequency_cm-1": 22, "speed_km_per_s": 3.2, "lifetime_ps": 140, "percent_of_heat": 3.8}, {"branch": 1, "at": "q = (1/7, 0, 1/7)", "equivalent_wavevectors": 8, "frequency_cm-1": 28, "speed_km_per_s": 2.9, "lifetime_ps": 81, "percent_of_heat": 3.4}, {"branch": 3, "at": "q = (1/7, 1/7, 1/7)", "equivalent_wavevectors": 8, "frequency_cm-1": 72, "speed_km_per_s": 5.8, "lifetime_ps": 20, "percent_of_heat": 2.9}, {"branch": 3, "at": "q = (1/7, 0, 0)", "equivalent_wavevectors": 4, "frequency_cm-1": 42, "speed_km_per_s": 6.0, "lifetime_ps": 26, "percent_of_heat": 2.5}, {"branch": 3, "at": "q = (0, 0, 1/7)", "equivalent_wavevectors": 2, "frequency_cm-1": 54, "speed_km_per_s": 6.9, "lifetime_ps": 33, "percent_of_heat": 2.5}, {"branch": 2, "at": "q = (1/7, 0, 1/7)", "equivalent_wavevectors": 8, "frequency_cm-1": 39, "speed_km_per_s": 3.8, "lifetime_ps": 31, "percent_of_heat": 2.1}], "heat_capacity_weighted_anharmonic_linewidth_percent_of_frequency": 1.4, "cubic_forces_at_classical_thermal_displacements_percent_of_harmonic": 14, "four_phonon_percent_of_heat_carrying_phonons_scattering": 5, "tunnelling_percent_of_conductivity": 3}, "ground_state": {"method": "r²SCAN", "program": "dft", "energy_above_hull_meV_per_atom": 0, "magnetic_order": "none"}, "notes_on_the_results": {"notes": ["The conductivity would be 5% higher without four-phonon scattering, and 1% higher in the relaxation-time approximation.", "Our own correction for the longest sound waves, which phono3py's mesh samples poorly, gives 13% of the conductivity.", "The grains' walls are taken to scatter every phonon. The conductivity in grains includes 0.31 W/(m K) of tunnelling, which was calculated again with the walls' scattering added to the modes' widths. The values by axis within one grain include tunnelling.", "By the fitted force constants, the lowest optical mode at Γ is 94 cm⁻¹, moving the atoms mostly perpendicular to c, with 100% of its kinetic energy on O; and the lowest mode of the waves that double the cell, at the zone-boundary point q = (0, 0, 1), is 59 cm⁻¹, moving the atoms mostly perpendicular to c, with 67% of its kinetic energy on Lu, 20% on As and 13% on O. A mode can be low because its atoms are heavy, so these shares needn't show which atom is held most loosely.", "A separate calculation of its harmonic spectrum, by frozen waves, found no imaginary mode at its own wavevectors."]}, "run_times": {"this_property": ["Drawing of randomly displaced supercells: 1 s on 4 vCPUs (AMD EPYC).", "r²SCAN single point, 41 runs: from 11 s (36 atoms, 2×2×2 k-mesh) to 98 s (48 atoms, 9 k-points) on 4 vCPUs, summing to 18 min.", "r²SCAN single point, 38 runs: from 7 s (60 atoms, 6 k-points) to 30 s (48 atoms, 12 k-points) on 16 vCPUs, summing to 8.0 min.", "r²SCAN single point (60 atoms, 9 k-points): 3 s on one H100 GPU.", "r²SCAN DFPT permittivity and Born charges with their ground state (12 atoms, 4×4×4 k-mesh, further k-points of its own for the field's response): 11 s on 4 vCPUs (AMD EPYC 9R45).", "phono3py and FourPhonon, phonon Boltzmann transport with three-phonon scattering and randomly sampled four-phonon processes, after a fit of force constants to given forces (12 atoms, 686 three-phonon q-points): 3.0 min on 16 vCPUs (AMD EPYC).", "Together these used 4.1 vCPU-hours and 3 s of an H100."]}}